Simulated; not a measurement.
{"material": "amorphous Sc₀.₈Mg₀.₂O₁.₄ on 4H-SiC", "family": "amorphous insulators on GaN and silicon carbide", "design": {"channel": "4H-SiC", "host": "Sc", "guest": "Mg", "share": 0.2, "nitrogen": 0}, "what": "one periodic stack of amorphous Sc₀.₈Mg₀.₂O₁.₄ and 4H-SiC(0001), with two interfaces", "formula": "Mg9Sc36C120H24O75Si120", "method": "Quenched from the melt with the learned potential PET-MAD, and partly relaxed in r²SCAN with the channel's inner planes held. The barriers use this stack's line-up, HSE06 edges for the channel, and dielectric-dependent PBE0 edges for the vibrating glass. The channel is two mirrored halves, whose backs are capped with hydrogen and face each other across a gap.", "check_against_measurements": {"summary": "Barriers for holes were compared with 18 photoemission values from three groups, mostly of simple oxides on GaN. A change of insulator within one group's values was 0.63 eV off, against 1.03 eV for predicting no change, but among the metal oxides alone it was hardly better than predicting no change. Barriers for electrons failed the same check (1.6 eV off, no better than no change), and oxynitrides, the interface's own dipole and the other properties are unchecked.", "properties": {"barrier for holes": {"bar": "missed, with an error in a change of 0.63 eV, where 0.5 was allowed and predicting no change gives 1.03", "least_change_taken_as_resolved": "0.65 eV"}}, "failed": {"barrier for electrons": "an error in a change of 1.63 eV, against a bar of 0.50 and 1.60 for predicting no change"}}, "known_limit": "Against 12 measured cases on GaN and SiC, ten of this method's conduction edges were within about 0.8 eV, as often high as low. MgO's was about 3 eV too low, and that of an oxide of Al and Ti 1.5 eV too high. So a change in the barrier for electrons between insulators was no better than predicting none.", "caveats": ["By our own rule, a cell is partly crystallised if its cations' strongest Bragg peak is over half a perfect crystal's. Glassy ones have 0.15 to 0.4 of it, and some lie between.", "The hybrid's gaps of these glasses can miss those of real films by about 2 eV either way. Silica's is 9.9 eV against a measured 8.9 (Afanas'ev and Stesmans, 2000), and MgO's barriers on GaN are 2.3 eV for holes and 0.1 for electrons, against a measured 1.2 and 2.8 (Supardan and colleagues, 2019)."], "quench_ps": 13.8, "partly_crystallised": false, "strongest_bragg_peak_of_the_cations": 0.268, "barriers_ev": {"electrons": 1.202, "holes": 1.626}, "r2scan_gap_at_one_k_point_ev": 1.789, "largest_force_left_ev_angstrom": 0.715, "structure_from_learned_potential": {"lattice_angstrom": [[9.228, 5.328, 0.0], [-9.228, 5.328, 0.0], [0.0, 0.0, 46.24]], "sites_fractional": [["Si", 0.008, 0.5086, 0.5931], ["Si", 0.1715, 0.8374, 0.5928], ["Si", 0.0002, 0.002, 0.5934], ["Si", 0.1688, 0.3349, 0.5944], ["Si", 0.3333, 0.6679, 0.5928], ["Si", 0.3301, 0.1656, 0.5924], ["Si", 0.501, 0.5038, 0.5942], ["Si", 0.6668, 0.8392, 0.5935], ["Si", 0.5002, 0.0019, 0.5925], ["Si", 0.667, 0.3352, 0.5851], ["Si", 0.834, 0.6727, 0.5944], ["Si", 0.8384, 0.1764, 0.5938], ["C", 0.1695, 0.6707, 0.5783], ["C", 0.3361, 0.0035, 0.5784], ["C", 0.1658, 0.1679, 0.5791], ["C", 0.3353, 0.5012, 0.5796], ["C", 0.5009, 0.8358, 0.5793], ["C", 0.4997, 0.3363, 0.5796], ["C", 0.6675, 0.6709, 0.5801], ["C", 0.8337, 0.0059, 0.58], ["C", 0.6689, 0.1689, 0.5788], ["C", 0.8353, 0.5045, 0.5805], ["C", 0.0009, 0.8344, 0.5798], ["C", 0.0034, 0.3392, 0.5799], ["Si", 0.1675, 0.6672, 0.5381], ["Si", 0.3331, 0.9999, 0.5381], ["Si", 0.1659, 0.1665, 0.5385], ["Si", 0.3336, 0.5002, 0.5387], ["Si", 0.4999, 0.8332, 0.5384], ["Si", 0.4991, 0.3339, 0.5377], ["Si", 0.6667, 0.6681, 0.5388], ["Si", 0.8336, 0.0012, 0.5387], ["Si", 0.6671, 0.1662, 0.5374], ["Si", 0.8344, 0.5017, 0.5379], ["Si", 1.0, 0.8336, 0.5387], ["Si", 0.0013, 0.3343, 0.5387], ["C", 0.1667, 0.5, 0.5247], ["C", 0.3333, 0.8333, 0.5247], ["C", 0.1667, 1.0, 0.5247], ["C", 0.3333, 0.3333, 0.5247], ["C", 0.5, 0.6667, 0.5247], ["C", 0.5, 0.1667, 0.5247], ["C", 0.6667, 0.5, 0.5247], ["C", 0.8333, 0.8333, 0.5247], ["C", 0.6667, 1.0, 0.5247], ["C", 0.8333, 0.3333, 0.5247], ["C", 0.0, 0.6667, 0.5247], ["C", 0.0, 0.1667, 0.5247], ["Si", 0.1667, 0.5, 0.4838], ["Si", 0.3333, 0.8333, 0.4838], ["Si", 0.1667, 1.0, 0.4838], ["Si", 0.3333, 0.3333, 0.4838], ["Si", 0.5, 0.6667, 0.4838], ["Si", 0.5, 0.1667, 0.4838], ["Si", 0.6667, 0.5, 0.4838], ["Si", 0.8333, 0.8333, 0.4838], ["Si", 0.6667, 1.0, 0.4838], ["Si", 0.8333, 0.3333, 0.4838], ["Si", 0.0, 0.6667, 0.4838], ["Si", 0.0, 0.1667, 0.4838], ["C", 0.1667, 0.6667, 0.4701], ["C", 0.3333, 0.0, 0.4701], ["C", 0.1667, 0.1667, 0.4701], ["C", 0.3333, 0.5, 0.4701], ["C", 0.5, 0.8333, 0.4701], ["C", 0.5, 0.3333, 0.4701], ["C", 0.6667, 0.6667, 0.4701], ["C", 0.8333, 0.0, 0.4701], ["C", 0.6667, 0.1667, 0.4701], ["C", 0.8333, 0.5, 0.4701], ["C", 0.0, 0.8333, 0.4701], ["C", 0.0, 0.3333, 0.4701], ["Si", 0.1667, 0.6667, 0.4293], ["Si", 0.3333, 0.0, 0.4293], ["Si", 0.1667, 0.1667, 0.4293], ["Si", 0.3333, 0.5, 0.4293], ["Si", 0.5, 0.8333, 0.4293], ["Si", 0.5, 0.3333, 0.4293], ["Si", 0.6667, 0.6667, 0.4293], ["Si", 0.8333, 0.0, 0.4293], ["Si", 0.6667, 0.1667, 0.4293], ["Si", 0.8333, 0.5, 0.4293], ["Si", 0.0, 0.8333, 0.4293], ["Si", 0.0, 0.3333, 0.4293], ["C", 1.0, 0.5, 0.4158], ["C", 0.1667, 0.8333, 0.4158], ["C", 0.0, 0.0, 0.4158], ["C", 0.1667, 0.3333, 0.4158], ["C", 0.3333, 0.6667, 0.4158], ["C", 0.3333, 0.1667, 0.4158], ["C", 0.5, 0.5, 0.4158], ["C", 0.6667, 0.8333, 0.4158], ["C", 0.5, 1.0, 0.4158], ["C", 0.6667, 0.3333, 0.4158], ["C", 0.8333, 0.6667, 0.4158], ["C", 0.8333, 0.1667, 0.4158], ["Si", 1.0, 0.5, 0.3748], ["Si", 0.1667, 0.8333, 0.3748], ["Si", 0.0, 0.0, 0.3748], ["Si", 0.1667, 0.3333, 0.3748], ["Si", 0.3333, 0.6667, 0.3748], ["Si", 0.3333, 0.1667, 0.3748], ["Si", 0.5, 0.5, 0.3748], ["Si", 0.6667, 0.8333, 0.3748], ["Si", 0.5, 1.0, 0.3748], ["Si", 0.6667, 0.3333, 0.3748], ["Si", 0.8333, 0.6667, 0.3748], ["Si", 0.8333, 0.1667, 0.3748], ["C", 0.1667, 0.6667, 0.3612], ["C", 0.3333, 0.0, 0.3612], ["C", 0.1667, 0.1667, 0.3612], ["C", 0.3333, 0.5, 0.3612], ["C", 0.5, 0.8333, 0.3612], ["C", 0.5, 0.3333, 0.3612], ["C", 0.6667, 0.6667, 0.3612], ["C", 0.8333, 0.0, 0.3612], ["C", 0.6667, 0.1667, 0.3612], ["C", 0.8333, 0.5, 0.3612], ["C", 0.0, 0.8333, 0.3612], ["C", 0.0, 0.3333, 0.3612], ["H", 0.1667, 0.6667, 0.3381], ["H", 0.3333, 0.0, 0.3381], ["H", 0.1667, 0.1667, 0.3381], ["H", 0.3333, 0.5, 0.3381], ["H", 0.5, 0.8333, 0.3381], ["H", 0.5, 0.3333, 0.3381], ["H", 0.6667, 0.6667, 0.3381], ["H", 0.8333, 0.0, 0.3381], ["H", 0.6667, 0.1667, 0.3381], ["H", 0.8333, 0.5, 0.3381], ["H", 0.0, 0.8333, 0.3381], ["H", 0.0, 0.3333, 0.3381], ["Si", 0.0036, 0.5071, 0.9989], ["Si", 0.1745, 0.8407, 0.0001], ["Si", 0.0019, 0.0036, 0.0075], ["Si", 0.1668, 0.3372, 0.9987], ["Si", 0.3349, 0.6688, 0.9988], ["Si", 0.3381, 0.1712, 0.9989], ["Si", 0.4989, 0.501, 0.9996], ["Si", 0.6659, 0.8344, 0.9986], ["Si", 0.5005, 0.0028, 0.9993], ["Si", 0.669, 0.3426, 0.9997], ["Si", 0.8386, 0.6745, 1.0], ["Si", 0.8324, 0.1742, 0.9988], ["C", 0.1697, 0.6711, 0.0131], ["C", 0.3367, 0.006, 0.0139], ["C", 0.1697, 0.1716, 0.0129], ["C", 0.3323, 0.5013, 0.013], ["C", 0.501, 0.8356, 0.0132], ["C", 0.5005, 0.3362, 0.0138], ["C", 0.6682, 0.6694, 0.013], ["C", 0.8337, 0.0044, 0.0125], ["C", 0.667, 0.1718, 0.0128], ["C", 0.8378, 0.5068, 0.0136], ["C", 0.0049, 0.8381, 0.0142], ["C", 0.0014, 0.3379, 0.0128], ["Si", 0.1675, 0.6672, 0.0541], ["Si", 0.3346, 0.0012, 0.0544], ["Si", 0.1681, 0.1683, 0.0549], ["Si", 0.333, 0.5005, 0.054], ["Si", 0.4996, 0.8331, 0.054], ["Si", 0.5003, 0.3336, 0.0543], ["Si", 0.6662, 0.6665, 0.054], ["Si", 0.8325, 0.0007, 0.0548], ["Si", 0.6665, 0.1678, 0.054], ["Si", 0.834, 0.5009, 0.0543], ["Si", 0.0007, 0.8332, 0.0554], ["Si", 0.0003, 0.3349, 0.0539], ["C", 0.1667, 0.5, 0.0679], ["C", 0.3333, 0.8333, 0.0679], ["C", 0.1667, 1.0, 0.0679], ["C", 0.3333, 0.3333, 0.0679], ["C", 0.5, 0.6667, 0.0679], ["C", 0.5, 0.1667, 0.0679], ["C", 0.6667, 0.5, 0.0679], ["C", 0.8333, 0.8333, 0.0679], ["C", 0.6667, 1.0, 0.0679], ["C", 0.8333, 0.3333, 0.0679], ["C", 0.0, 0.6667, 0.0679], ["C", 0.0, 0.1667, 0.0679], ["Si", 0.1667, 0.5, 0.1089], ["Si", 0.3333, 0.8333, 0.1089], ["Si", 0.1667, 1.0, 0.1089], ["Si", 0.3333, 0.3333, 0.1089], ["Si", 0.5, 0.6667, 0.1089], ["Si", 0.5, 0.1667, 0.1089], ["Si", 0.6667, 0.5, 0.1089], ["Si", 0.8333, 0.8333, 0.1089], ["Si", 0.6667, 1.0, 0.1089], ["Si", 0.8333, 0.3333, 0.1089], ["Si", 0.0, 0.6667, 0.1089], ["Si", 0.0, 0.1667, 0.1089], ["C", 0.1667, 0.6667, 0.1225], ["C", 0.3333, 0.0, 0.1225], ["C", 0.1667, 0.1667, 0.1225], ["C", 0.3333, 0.5, 0.1225], ["C", 0.5, 0.8333, 0.1225], ["C", 0.5, 0.3333, 0.1225], ["C", 0.6667, 0.6667, 0.1225], ["C", 0.8333, 0.0, 0.1225], ["C", 0.6667, 0.1667, 0.1225], ["C", 0.8333, 0.5, 0.1225], ["C", 0.0, 0.8333, 0.1225], ["C", 0.0, 0.3333, 0.1225], ["Si", 0.1667, 0.6667, 0.1634], ["Si", 0.3333, 0.0, 0.1634], ["Si", 0.1667, 0.1667, 0.1634], ["Si", 0.3333, 0.5, 0.1634], ["Si", 0.5, 0.8333, 0.1634], ["Si", 0.5, 0.3333, 0.1634], ["Si", 0.6667, 0.6667, 0.1634], ["Si", 0.8333, 0.0, 0.1634], ["Si", 0.6667, 0.1667, 0.1634], ["Si", 0.8333, 0.5, 0.1634], ["Si", 0.0, 0.8333, 0.1634], ["Si", 0.0, 0.3333, 0.1634], ["C", 1.0, 0.5, 0.1769], ["C", 0.1667, 0.8333, 0.1769], ["C", 0.0, 0.0, 0.1769], ["C", 0.1667, 0.3333, 0.1769], ["C", 0.3333, 0.6667, 0.1769], ["C", 0.3333, 0.1667, 0.1769], ["C", 0.5, 0.5, 0.1769], ["C", 0.6667, 0.8333, 0.1769], ["C", 0.5, 1.0, 0.1769], ["C", 0.6667, 0.3333, 0.1769], ["C", 0.8333, 0.6667, 0.1769], ["C", 0.8333, 0.1667, 0.1769], ["Si", 1.0, 0.5, 0.2178], ["Si", 0.1667, 0.8333, 0.2178], ["Si", 0.0, 0.0, 0.2178], ["Si", 0.1667, 0.3333, 0.2178], ["Si", 0.3333, 0.6667, 0.2178], ["Si", 0.3333, 0.1667, 0.2178], ["Si", 0.5, 0.5, 0.2178], ["Si", 0.6667, 0.8333, 0.2178], ["Si", 0.5, 1.0, 0.2178], ["Si", 0.6667, 0.3333, 0.2178], ["Si", 0.8333, 0.6667, 0.2178], ["Si", 0.8333, 0.1667, 0.2178], ["C", 0.1667, 0.6667, 0.2314], ["C", 0.3333, 0.0, 0.2314], ["C", 0.1667, 0.1667, 0.2314], ["C", 0.3333, 0.5, 0.2314], ["C", 0.5, 0.8333, 0.2314], ["C", 0.5, 0.3333, 0.2314], ["C", 0.6667, 0.6667, 0.2314], ["C", 0.8333, 0.0, 0.2314], ["C", 0.6667, 0.1667, 0.2314], ["C", 0.8333, 0.5, 0.2314], ["C", 0.0, 0.8333, 0.2314], ["C", 0.0, 0.3333, 0.2314], ["H", 0.1667, 0.6667, 0.2546], ["H", 0.3333, 0.0, 0.2546], ["H", 0.1667, 0.1667, 0.2546], ["H", 0.3333, 0.5, 0.2546], ["H", 0.5, 0.8333, 0.2546], ["H", 0.5, 0.3333, 0.2546], ["H", 0.6667, 0.6667, 0.2546], ["H", 0.8333, 0.0, 0.2546], ["H", 0.6667, 0.1667, 0.2546], ["H", 0.8333, 0.5, 0.2546], ["H", 0.0, 0.8333, 0.2546], ["H", 0.0, 0.3333, 0.2546], ["O", 0.1916, 0.8452, 0.6274], ["Sc", 0.3988, 0.8803, 0.7092], ["O", 0.2594, 0.4225, 0.9049], ["O", 0.0349, 0.3514, 0.8381], ["O", 0.8316, 0.1816, 0.9638], ["O", 0.3313, 0.6646, 0.853], ["Mg", 0.6678, 0.5181, 0.6547], ["O", 0.6416, 0.2617, 0.8515], ["O", 0.3301, 0.4777, 0.7954], ["O", 0.0813, 0.1142, 0.8509], ["Mg", 0.9142, 0.3899, 0.7293], ["O", 0.4636, 0.9645, 0.8523], ["Sc", 0.1024, 0.7402, 0.7566], ["O", 0.3731, 0.5325, 0.7383], ["O", 0.6756, 0.544, 0.7983], ["Sc", 0.2323, 0.533, 0.707], ["Sc", 0.5837, 0.232, 0.7001], ["O", 0.6674, 0.8468, 0.6299], ["Mg", 0.983, 0.1802, 0.9411], ["Sc", 0.3665, 0.1146, 0.7686], ["Sc", 0.4258, 0.8206, 0.8213], ["O", 0.707, 0.3644, 0.6627], ["O", 0.555, 0.878, 0.7389], ["O", 0.3316, 0.6668, 0.6278], ["O", 0.818, 0.1367, 0.8661], ["O", 0.0172, 0.5283, 0.628], ["O", 0.3943, 0.1925, 0.6815], ["O", 0.0823, 0.3469, 0.7317], ["O", 0.8645, 0.0202, 0.7409], ["Sc", 0.4626, 0.4061, 0.8105], ["O", 0.638, 0.4308, 0.7162], ["O", 0.0105, 0.5147, 0.9632], ["O", 0.0625, 0.5299, 0.6852], ["O", 0.4408, 0.9386, 0.9093], ["Sc", 0.9669, 0.1565, 0.7062], ["O", 0.0353, 0.1067, 0.909], ["Sc", 0.5039, 0.823, 0.9385], ["Sc", 0.3455, 0.023, 0.9361], ["Sc", 0.2775, 0.8174, 0.8807], ["O", 0.2507, 0.7049, 0.7361], ["O", 0.3355, 0.1744, 0.9637], ["O", 0.2102, 0.1503, 0.7417], ["Mg", 0.3638, 0.0294, 0.6511], ["O", 0.4885, 0.9942, 0.9643], ["Sc", 0.3959, 0.689, 0.7654], ["O", 0.3338, 0.6618, 0.9631], ["O", 0.464, 0.336, 0.7668], ["O", 0.1101, 0.1266, 0.6843], ["Sc", 0.5378, 0.3287, 0.8823], ["Sc", 0.4327, 0.566, 0.8818], ["O", 0.2426, 0.8816, 0.6821], ["Sc", 0.6667, 0.0772, 0.7675], ["Sc", 0.0294, 0.25, 0.8797], ["Sc", 0.8121, 0.3466, 0.9339], ["O", 0.1679, 0.9313, 0.7828], ["O", 0.6808, 0.6842, 0.746], ["Mg", 0.2066, 0.519, 0.822], ["Mg", 0.3495, 0.3347, 0.9341], ["O", 0.8485, 0.2448, 0.6933], ["O", 0.3499, 0.1782, 0.9033], ["Sc", 0.2145, 0.0322, 0.7064], ["Sc", 0.8967, 0.3786, 0.6594], ["O", 0.9065, 0.914, 0.8016], ["Sc", 0.2726, 0.2696, 0.6587], ["Sc", 0.2407, 0.3354, 0.7603], ["Sc", 0.682, 0.5448, 0.941], ["Sc", 0.0269, 0.994, 0.7618], ["Sc", 0.9515, 0.13, 0.818], ["O", 0.1827, 0.9133, 0.8548], ["O", 0.1572, 0.8907, 0.9119], ["O", 0.9783, 0.3317, 0.9159], ["Sc", 0.8354, 0.8484, 0.6536], ["O", 0.102, 0.1807, 0.789], ["O", 0.8581, 0.6945, 0.9651], ["O", 0.5047, 0.4997, 0.6297], ["O", 0.5629, 0.7896, 0.7969], ["Sc", 0.1922, 0.698, 0.6564], ["O", 0.6654, 0.8411, 0.9639], ["Mg", 0.8246, 0.2849, 0.8372], ["O", 0.4874, 0.0272, 0.7899], ["O", 0.3532, 0.4537, 0.6835], ["Sc", 0.7085, 0.8497, 0.7201], ["O", 0.7969, 0.9684, 0.6826], ["O", 0.2574, 0.6943, 0.7954], ["O", 0.0481, 0.863, 0.7316], ["O", 0.1683, 0.6548, 0.9104], ["O", 0.8303, 0.1938, 0.6292], ["O", 0.5364, 0.7416, 0.9044], ["O", 0.8433, 0.5401, 0.9189], ["O", 0.8225, 0.6721, 0.63], ["Sc", 0.6227, 0.0845, 0.8814], ["O", 0.651, 0.6713, 0.6812], ["Sc", 0.1511, 0.0111, 0.822], ["Sc", 0.5256, 0.5252, 0.713], ["O", 0.3307, 0.1656, 0.6271], ["O", 0.1631, 0.327, 0.963], ["O", 0.1794, 0.8502, 0.9652], ["O", 0.3985, 0.052, 0.7299], ["O", 0.6419, 0.2365, 0.9086], ["Sc", 0.1505, 0.0408, 0.887], ["Mg", 0.4954, 0.1219, 0.8264], ["Mg", 0.4572, 0.6308, 0.6553], ["O", 0.5389, 0.4718, 0.9094], ["O", 0.7923, 0.1601, 0.8021], ["O", 0.1718, 0.3294, 0.6291], ["O", 0.6787, 0.3681, 0.9648], ["O", 0.9846, 0.9878, 0.6282], ["O", 0.3577, 0.1781, 0.815], ["Sc", 0.7174, 0.7405, 0.7892], ["O", 0.4943, 0.4914, 0.9647], ["O", 0.5507, 0.0395, 0.6835], ["Sc", 0.68, 0.0332, 0.6554], ["O", 0.707, 0.2586, 0.7463], ["Sc", 0.0341, 0.7024, 0.9345], ["Sc", 0.6977, 0.4531, 0.7582], ["Sc", 0.1706, 0.5009, 0.9329], ["O", 0.9207, 0.5498, 0.7545], ["O", 0.5131, 0.0124, 0.6274], ["O", 0.3693, 0.7135, 0.6825], ["O", 0.4777, 0.4422, 0.8535]]}, "structure_after_r2scan": {"lattice_angstrom": [[9.228, 5.328, 0.0], [-9.228, 5.328, 0.0], [0.0, 0.0, 46.24]], "sites_fractional": [["Si", 0.0051, 0.5038, 0.5927], ["Si", 0.1708, 0.8346, 0.5932], ["Si", 0.0052, 0.0067, 0.5921], ["Si", 0.1715, 0.3355, 0.5935], ["Si", 0.3324, 0.6672, 0.5924], ["Si", 0.3323, 0.1635, 0.5931], ["Si", 0.5013, 0.5044, 0.5935], ["Si", 0.6707, 0.8395, 0.5935], ["Si", 0.5011, 0.0006, 0.593], ["Si", 0.6684, 0.3353, 0.5893], ["Si", 0.8348, 0.6741, 0.5949], ["Si", 0.8365, 0.1704, 0.5936], ["C", 0.1675, 0.6685, 0.5783], ["C", 0.3359, 0.0011, 0.5789], ["C", 0.1707, 0.1698, 0.5786], ["C", 0.3358, 0.5019, 0.579], ["C", 0.5022, 0.835, 0.5796], ["C", 0.5008, 0.3348, 0.5804], ["C", 0.6688, 0.6705, 0.58], ["C", 0.8363, 0.0046, 0.5792], ["C", 0.6689, 0.1692, 0.5794], ["C", 0.835, 0.5047, 0.5807], ["C", 0.0022, 0.8358, 0.5802], ["C", 0.0028, 0.3355, 0.5799], ["Si", 0.167, 0.6669, 0.5382], ["Si", 0.3332, 0.9995, 0.5384], ["Si", 0.1672, 0.167, 0.5383], ["Si", 0.3338, 0.5004, 0.5385], ["Si", 0.5001, 0.8332, 0.5387], ["Si", 0.4998, 0.3332, 0.5383], ["Si", 0.667, 0.668, 0.5389], ["Si", 0.834, 0.001, 0.5385], ["Si", 0.6669, 0.167, 0.5381], ["Si", 0.8334, 0.5011, 0.5384], ["Si", 0.0001, 0.8335, 0.5389], ["Si", 0.001, 0.3334, 0.5388], ["C", 0.1667, 0.5, 0.5247], ["C", 0.3333, 0.8333, 0.5247], ["C", 0.1667, 1.0, 0.5247], ["C", 0.3333, 0.3333, 0.5247], ["C", 0.5, 0.6667, 0.5247], ["C", 0.5, 0.1667, 0.5247], ["C", 0.6667, 0.5, 0.5247], ["C", 0.8333, 0.8333, 0.5247], ["C", 0.6667, 1.0, 0.5247], ["C", 0.8333, 0.3333, 0.5247], ["C", 0.0, 0.6667, 0.5247], ["C", 0.0, 0.1667, 0.5247], ["Si", 0.1667, 0.5, 0.4838], ["Si", 0.3333, 0.8333, 0.4838], ["Si", 0.1667, 1.0, 0.4838], ["Si", 0.3333, 0.3333, 0.4838], ["Si", 0.5, 0.6667, 0.4838], ["Si", 0.5, 0.1667, 0.4838], ["Si", 0.6667, 0.5, 0.4838], ["Si", 0.8333, 0.8333, 0.4838], ["Si", 0.6667, 1.0, 0.4838], ["Si", 0.8333, 0.3333, 0.4838], ["Si", 0.0, 0.6667, 0.4838], ["Si", 0.0, 0.1667, 0.4838], ["C", 0.1667, 0.6667, 0.4701], ["C", 0.3333, 0.0, 0.4701], ["C", 0.1667, 0.1667, 0.4701], ["C", 0.3333, 0.5, 0.4701], ["C", 0.5, 0.8333, 0.4701], ["C", 0.5, 0.3333, 0.4701], ["C", 0.6667, 0.6667, 0.4701], ["C", 0.8333, 0.0, 0.4701], ["C", 0.6667, 0.1667, 0.4701], ["C", 0.8333, 0.5, 0.4701], ["C", 0.0, 0.8333, 0.4701], ["C", 0.0, 0.3333, 0.4701], ["Si", 0.1667, 0.6667, 0.4293], ["Si", 0.3333, 0.0, 0.4293], ["Si", 0.1667, 0.1667, 0.4293], ["Si", 0.3333, 0.5, 0.4293], ["Si", 0.5, 0.8333, 0.4293], ["Si", 0.5, 0.3333, 0.4293], ["Si", 0.6667, 0.6667, 0.4293], ["Si", 0.8333, 0.0, 0.4293], ["Si", 0.6667, 0.1667, 0.4293], ["Si", 0.8333, 0.5, 0.4293], ["Si", 0.0, 0.8333, 0.4293], ["Si", 0.0, 0.3333, 0.4293], ["C", 1.0, 0.5, 0.4158], ["C", 0.1667, 0.8333, 0.4158], ["C", 0.0, 0.0, 0.4158], ["C", 0.1667, 0.3333, 0.4158], ["C", 0.3333, 0.6667, 0.4158], ["C", 0.3333, 0.1667, 0.4158], ["C", 0.5, 0.5, 0.4158], ["C", 0.6667, 0.8333, 0.4158], ["C", 0.5, 1.0, 0.4158], ["C", 0.6667, 0.3333, 0.4158], ["C", 0.8333, 0.6667, 0.4158], ["C", 0.8333, 0.1667, 0.4158], ["Si", 1.0, 0.5, 0.3748], ["Si", 0.1667, 0.8333, 0.3748], ["Si", 0.0, 0.0, 0.3748], ["Si", 0.1667, 0.3333, 0.3748], ["Si", 0.3333, 0.6667, 0.3748], ["Si", 0.3333, 0.1667, 0.3748], ["Si", 0.5, 0.5, 0.3748], ["Si", 0.6667, 0.8333, 0.3748], ["Si", 0.5, 1.0, 0.3748], ["Si", 0.6667, 0.3333, 0.3748], ["Si", 0.8333, 0.6667, 0.3748], ["Si", 0.8333, 0.1667, 0.3748], ["C", 0.1667, 0.6667, 0.3612], ["C", 0.3333, 0.0, 0.3612], ["C", 0.1667, 0.1667, 0.3612], ["C", 0.3333, 0.5, 0.3612], ["C", 0.5, 0.8333, 0.3612], ["C", 0.5, 0.3333, 0.3612], ["C", 0.6667, 0.6667, 0.3612], ["C", 0.8333, 0.0, 0.3612], ["C", 0.6667, 0.1667, 0.3612], ["C", 0.8333, 0.5, 0.3612], ["C", 0.0, 0.8333, 0.3612], ["C", 0.0, 0.3333, 0.3612], ["H", 0.1667, 0.6667, 0.3381], ["H", 0.3333, 0.0, 0.3381], ["H", 0.1667, 0.1667, 0.3381], ["H", 0.3333, 0.5, 0.3381], ["H", 0.5, 0.8333, 0.3381], ["H", 0.5, 0.3333, 0.3381], ["H", 0.6667, 0.6667, 0.3381], ["H", 0.8333, 0.0, 0.3381], ["H", 0.6667, 0.1667, 0.3381], ["H", 0.8333, 0.5, 0.3381], ["H", 0.0, 0.8333, 0.3381], ["H", 0.0, 0.3333, 0.3381], ["Si", 0.9995, 0.5005, 0.9991], ["Si", 0.1705, 0.8347, 0.0005], ["Si", 0.999, 0.9988, 0.0079], ["Si", 0.1628, 0.331, 0.9992], ["Si", 0.3304, 0.6626, 0.999], ["Si", 0.3346, 0.1656, 0.9992], ["Si", 0.4956, 0.496, 0.9994], ["Si", 0.6627, 0.8295, 0.9983], ["Si", 0.4969, 0.997, 0.9992], ["Si", 0.6652, 0.3365, 0.9996], ["Si", 0.8341, 0.6684, 0.9998], ["Si", 0.8289, 0.1693, 0.9991], ["C", 0.166, 0.6657, 0.0133], ["C", 0.3336, 0.0008, 0.0139], ["C", 0.1669, 0.1666, 0.0134], ["C", 0.3297, 0.4966, 0.0131], ["C", 0.4979, 0.8306, 0.013], ["C", 0.4978, 0.332, 0.0137], ["C", 0.6652, 0.6652, 0.0128], ["C", 0.8309, 0.9999, 0.0124], ["C", 0.6634, 0.1668, 0.0129], ["C", 0.8341, 0.5015, 0.0134], ["C", 0.001, 0.8329, 0.0141], ["C", 0.9981, 0.3328, 0.0131], ["Si", 0.167, 0.6663, 0.0541], ["Si", 0.3342, 0.0004, 0.0543], ["Si", 0.1676, 0.1674, 0.0551], ["Si", 0.3325, 0.4997, 0.054], ["Si", 0.499, 0.8321, 0.0538], ["Si", 0.4999, 0.3328, 0.0542], ["Si", 0.6655, 0.6656, 0.0538], ["Si", 0.8321, 0.9999, 0.0548], ["Si", 0.6659, 0.1671, 0.0539], ["Si", 0.8332, 0.4999, 0.0541], ["Si", 0.0002, 0.8325, 0.0554], ["Si", 0.9997, 0.3341, 0.054], ["C", 0.1667, 0.5, 0.0679], ["C", 0.3333, 0.8333, 0.0679], ["C", 0.1667, 1.0, 0.0679], ["C", 0.3333, 0.3333, 0.0679], ["C", 0.5, 0.6667, 0.0679], ["C", 0.5, 0.1667, 0.0679], ["C", 0.6667, 0.5, 0.0679], ["C", 0.8333, 0.8333, 0.0679], ["C", 0.6667, 1.0, 0.0679], ["C", 0.8333, 0.3333, 0.0679], ["C", 0.0, 0.6667, 0.0679], ["C", 0.0, 0.1667, 0.0679], ["Si", 0.1667, 0.5, 0.1089], ["Si", 0.3333, 0.8333, 0.1089], ["Si", 0.1667, 1.0, 0.1089], ["Si", 0.3333, 0.3333, 0.1089], ["Si", 0.5, 0.6667, 0.1089], ["Si", 0.5, 0.1667, 0.1089], ["Si", 0.6667, 0.5, 0.1089], ["Si", 0.8333, 0.8333, 0.1089], ["Si", 0.6667, 1.0, 0.1089], ["Si", 0.8333, 0.3333, 0.1089], ["Si", 0.0, 0.6667, 0.1089], ["Si", 0.0, 0.1667, 0.1089], ["C", 0.1667, 0.6667, 0.1225], ["C", 0.3333, 0.0, 0.1225], ["C", 0.1667, 0.1667, 0.1225], ["C", 0.3333, 0.5, 0.1225], ["C", 0.5, 0.8333, 0.1225], ["C", 0.5, 0.3333, 0.1225], ["C", 0.6667, 0.6667, 0.1225], ["C", 0.8333, 0.0, 0.1225], ["C", 0.6667, 0.1667, 0.1225], ["C", 0.8333, 0.5, 0.1225], ["C", 0.0, 0.8333, 0.1225], ["C", 0.0, 0.3333, 0.1225], ["Si", 0.1667, 0.6667, 0.1634], ["Si", 0.3333, 0.0, 0.1634], ["Si", 0.1667, 0.1667, 0.1634], ["Si", 0.3333, 0.5, 0.1634], ["Si", 0.5, 0.8333, 0.1634], ["Si", 0.5, 0.3333, 0.1634], ["Si", 0.6667, 0.6667, 0.1634], ["Si", 0.8333, 0.0, 0.1634], ["Si", 0.6667, 0.1667, 0.1634], ["Si", 0.8333, 0.5, 0.1634], ["Si", 0.0, 0.8333, 0.1634], ["Si", 0.0, 0.3333, 0.1634], ["C", 1.0, 0.5, 0.1769], ["C", 0.1667, 0.8333, 0.1769], ["C", 0.0, 0.0, 0.1769], ["C", 0.1667, 0.3333, 0.1769], ["C", 0.3333, 0.6667, 0.1769], ["C", 0.3333, 0.1667, 0.1769], ["C", 0.5, 0.5, 0.1769], ["C", 0.6667, 0.8333, 0.1769], ["C", 0.5, 1.0, 0.1769], ["C", 0.6667, 0.3333, 0.1769], ["C", 0.8333, 0.6667, 0.1769], ["C", 0.8333, 0.1667, 0.1769], ["Si", 1.0, 0.5, 0.2178], ["Si", 0.1667, 0.8333, 0.2178], ["Si", 0.0, 0.0, 0.2178], ["Si", 0.1667, 0.3333, 0.2178], ["Si", 0.3333, 0.6667, 0.2178], ["Si", 0.3333, 0.1667, 0.2178], ["Si", 0.5, 0.5, 0.2178], ["Si", 0.6667, 0.8333, 0.2178], ["Si", 0.5, 1.0, 0.2178], ["Si", 0.6667, 0.3333, 0.2178], ["Si", 0.8333, 0.6667, 0.2178], ["Si", 0.8333, 0.1667, 0.2178], ["C", 0.1667, 0.6667, 0.2314], ["C", 0.3333, 0.0, 0.2314], ["C", 0.1667, 0.1667, 0.2314], ["C", 0.3333, 0.5, 0.2314], ["C", 0.5, 0.8333, 0.2314], ["C", 0.5, 0.3333, 0.2314], ["C", 0.6667, 0.6667, 0.2314], ["C", 0.8333, 0.0, 0.2314], ["C", 0.6667, 0.1667, 0.2314], ["C", 0.8333, 0.5, 0.2314], ["C", 0.0, 0.8333, 0.2314], ["C", 0.0, 0.3333, 0.2314], ["H", 0.1667, 0.6667, 0.2546], ["H", 0.3333, 0.0, 0.2546], ["H", 0.1667, 0.1667, 0.2546], ["H", 0.3333, 0.5, 0.2546], ["H", 0.5, 0.8333, 0.2546], ["H", 0.5, 0.3333, 0.2546], ["H", 0.6667, 0.6667, 0.2546], ["H", 0.8333, 0.0, 0.2546], ["H", 0.6667, 0.1667, 0.2546], ["H", 0.8333, 0.5, 0.2546], ["H", 0.0, 0.8333, 0.2546], ["H", 0.0, 0.3333, 0.2546], ["O", 0.1843, 0.8331, 0.6281], ["Sc", 0.3606, 0.8123, 0.7089], ["O", 0.2517, 0.4007, 0.907], ["O", 0.9966, 0.3005, 0.8372], ["O", 0.8258, 0.1727, 0.9641], ["O", 0.3043, 0.6101, 0.8513], ["Mg", 0.6594, 0.5199, 0.6535], ["O", 0.6039, 0.2114, 0.8508], ["O", 0.2877, 0.4194, 0.7937], ["O", 0.0481, 0.0705, 0.8523], ["Mg", 0.8581, 0.3202, 0.7318], ["O", 0.4348, 0.912, 0.853], ["Sc", 0.067, 0.6723, 0.7598], ["O", 0.3355, 0.4596, 0.7361], ["O", 0.6307, 0.4908, 0.8021], ["Sc", 0.178, 0.4689, 0.7066], ["Sc", 0.5251, 0.149, 0.7106], ["O", 0.6903, 0.8605, 0.629], ["Mg", 0.9756, 0.166, 0.9419], ["Sc", 0.3235, 0.0519, 0.7714], ["Sc", 0.3827, 0.7686, 0.8203], ["O", 0.6972, 0.3628, 0.6511], ["O", 0.5085, 0.7951, 0.7377], ["O", 0.3186, 0.6566, 0.6273], ["O", 0.7855, 0.0919, 0.8666], ["O", 0.0052, 0.5089, 0.6278], ["O", 0.3462, 0.1507, 0.6868], ["O", 0.0286, 0.2809, 0.7322], ["O", 0.8173, 0.9463, 0.7419], ["Sc", 0.4174, 0.3448, 0.8108], ["O", 0.6028, 0.3616, 0.7188], ["O", 0.004, 0.5022, 0.9634], ["O", 0.0249, 0.4867, 0.6848], ["O", 0.4226, 0.9174, 0.9103], ["Sc", 0.9053, 0.0842, 0.7079], ["O", 0.0155, 0.0794, 0.9101], ["Sc", 0.4929, 0.8062, 0.9388], ["Sc", 0.3317, 0.0048, 0.9373], ["Sc", 0.2565, 0.7905, 0.8824], ["O", 0.2091, 0.6371, 0.7365], ["O", 0.3283, 0.1637, 0.964], ["O", 0.1639, 0.086, 0.7426], ["Mg", 0.3535, 0.0022, 0.6529], ["O", 0.4822, 0.9839, 0.9643], ["Sc", 0.3533, 0.6164, 0.7645], ["O", 0.3248, 0.6505, 0.9634], ["O", 0.4353, 0.273, 0.7684], ["O", 0.0335, 0.0242, 0.6835], ["Sc", 0.5186, 0.2992, 0.8823], ["Sc", 0.4122, 0.5354, 0.8815], ["O", 0.2114, 0.8334, 0.6829], ["Sc", 0.6218, 0.9896, 0.769], ["Sc", 0.9924, 0.2077, 0.8795], ["Sc", 0.7996, 0.3261, 0.9335], ["O", 0.1234, 0.8672, 0.7853], ["O", 0.6827, 0.642, 0.7534], ["Mg", 0.1717, 0.4652, 0.8219], ["Mg", 0.3453, 0.3214, 0.9351], ["O", 0.8082, 0.1852, 0.6879], ["O", 0.3344, 0.1531, 0.9038], ["Sc", 0.1676, 0.9635, 0.7081], ["Sc", 0.8677, 0.3498, 0.6571], ["O", 0.8708, 0.8604, 0.8059], ["Sc", 0.1975, 0.1857, 0.6561], ["Sc", 0.1843, 0.2683, 0.7599], ["Sc", 0.6746, 0.5303, 0.9406], ["Sc", 0.9796, 0.9226, 0.763], ["Sc", 0.9142, 0.0758, 0.8193], ["O", 0.1589, 0.8767, 0.8564], ["O", 0.1441, 0.868, 0.9127], ["O", 0.9662, 0.3102, 0.9154], ["Sc", 0.8633, 0.8709, 0.6529], ["O", 0.0615, 0.1172, 0.7898], ["O", 0.8504, 0.6825, 0.9648], ["O", 0.5027, 0.5042, 0.6287], ["O", 0.5227, 0.7432, 0.7953], ["Sc", 0.1638, 0.6632, 0.6556], ["O", 0.6606, 0.8329, 0.9635], ["Mg", 0.7848, 0.2315, 0.8352], ["O", 0.4435, 0.965, 0.7914], ["O", 0.2697, 0.3663, 0.6816], ["Sc", 0.6598, 0.7581, 0.7197], ["O", 0.7457, 0.9038, 0.6845], ["O", 0.213, 0.6344, 0.7943], ["O", 0.0147, 0.7965, 0.7338], ["O", 0.151, 0.6296, 0.911], ["O", 0.8246, 0.1726, 0.629], ["O", 0.5079, 0.715, 0.9042], ["O", 0.8344, 0.5224, 0.919], ["O", 0.8275, 0.6853, 0.631], ["Sc", 0.5939, 0.0496, 0.8817], ["O", 0.5896, 0.5873, 0.6885], ["Sc", 0.1068, 0.9555, 0.8235], ["Sc", 0.4441, 0.4029, 0.707], ["O", 0.3251, 0.1503, 0.6283], ["O", 0.1546, 0.314, 0.9637], ["O", 0.1716, 0.8389, 0.9656], ["O", 0.3526, 0.981, 0.7324], ["O", 0.6316, 0.2146, 0.9078], ["Sc", 0.1324, 0.0153, 0.8882], ["Mg", 0.4523, 0.0651, 0.8277], ["Mg", 0.3633, 0.5323, 0.6519], ["O", 0.532, 0.4508, 0.9087], ["O", 0.7507, 0.0936, 0.8028], ["O", 0.1834, 0.3333, 0.6285], ["O", 0.6712, 0.356, 0.9645], ["O", 0.0122, 0.0187, 0.6275], ["O", 0.3141, 0.1194, 0.8158], ["Sc", 0.6793, 0.691, 0.7951], ["O", 0.4904, 0.4841, 0.9644], ["O", 0.5061, 0.989, 0.684], ["Sc", 0.6644, 0.0119, 0.6573], ["O", 0.6657, 0.1535, 0.743], ["Sc", 0.0226, 0.6825, 0.9359], ["Sc", 0.6635, 0.4387, 0.7597], ["Sc", 0.161, 0.4807, 0.9334], ["O", 0.8761, 0.482, 0.7573], ["O", 0.5095, 0.0058, 0.628], ["O", 0.3185, 0.6447, 0.6821], ["O", 0.4406, 0.3945, 0.8536]]}, "definitions": "The barrier for holes is the channel's valence edge less the insulator's, and that for electrons is the insulator's conduction edge less the channel's. By our own rule, the glass's valence edge passes over one filled level for every 20 anions, which in oxides usually puts it 0.2 to 0.7 eV under the highest, and with nitrogen can put it further. Its conduction edge passes over up to as many empty levels that are spread over fewer than ten atoms.", "run_times": ["r²SCAN and HSE06 on the channel's crystal (8 atoms): 8 s on 16 vCPUs (Intel Xeon).", "melt, quench and vibrations of the glass with PET-MAD, 6 runs (108 atoms): 2,223 to 2,341 s each on 4 vCPUs (AMD EPYC).", "r²SCAN relaxation of the glass in the DFT code, 6 runs (108 atoms): 92 to 402 s each on 16 vCPUs (AMD EPYC, Intel Xeon).", "levels of the glass in the DFT code, once with HSE06 and twice with dielectric-dependent PBE0, 6 runs (108 atoms): 255 to 355 s each on 16 vCPUs (AMD EPYC).", "melt and quench of the insulator on the channel with PET-MAD, 10 runs (288 atoms): 743 to 9,118 s each on 16 vCPUs (AMD EPYC, Intel Xeon).", "r²SCAN relaxation of the stack in the DFT code, 10 runs (384 atoms): 229 to 581 s each on 16 vCPUs (AMD EPYC, Intel Xeon)."]}